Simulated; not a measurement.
{"material": "amorphous SiO₂/largely crystalline HfO₂ with an oxide layer of Ta", "family": "dipole layers between amorphous silica and largely crystalline hafnia", "design": {"dopant": "Ta", "codopant": null, "share": 50}, "added_cations_1e14_per_cm2": {"Ta": 7.26}, "method": "Learned potentials made this structure. NEP89 quenched the two films, and PET-MAD relaxed them, and then, with every mass set to 25 u, melted the middle of the stack at 5000 K, held it at 3200 K for 4.5 ps, cooled it to 1400 K in 9 ps and then to 100 K, and relaxed it. r²SCAN at 500 eV (PAW, Γ point, dipole correction) then relaxed it for up to 12 steps, towards 0.12 eV/Å. Atoms tagged 0 stayed where the potentials put them, and those tagged 2 moved as one body. The undoped stacks' and crystalline oxides' values were calculated beforehand in the DFT code, with the same PAW files. A threshold shift is the vacuum step of a blank, which is the same stack with a layer of HfO₂, less this stack's.", "check_against_measurements": "This method missed its check: for six elements, differences between mean shifts were 0.32 V off, where 0.25 was allowed and predicting no change gives 0.44. That supports a large change's direction, and not its size. The other quantities are unchecked.", "limits": "There is no silicon channel, gate metal or fixed charge, and the layer was put at the interface by hand. The potentials have no explicit long-range electrostatics. PET-MAD's energies favour large dipoles more than r²SCAN's do, so it probably exaggerates differences between layers. The slab's free faces can set its gap. The melt's height is fixed by an assumed volume for each oxide, which the added thickness mostly repeats.", "note": "This is one small glass. Its step scatters from glass to glass by 0.6 to 1.2 V, depending on the layer, so only the mean of many is a prediction. A state's shares are as the DFT code divides it among the atoms, and another division would give other shares.", "zero_of_the_shifts": "The blank only adds HfO₂ to HfO₂, which should shift nothing, yet its vacuum step lies 0.26 ± 0.05 V from that of the stack with no layer, for an unknown cause. So the zero of these shifts is unsure by about that much, and those from the blank were mostly more negative than the measured ones. This layer's mean shift is negative from the blank and positive from the stack with no layer, so the calculation doesn't show which way it moves a threshold.", "threshold_shift_of_all_cells_V": {"mean": -0.119, "standard_error": 0.067, "cells": 127, "mean_from_the_stack_with_no_layer": 0.142}, "r2SCAN": {"vacuum_step_hafnia_less_silica_eV": -2.369, "slab_gap_eV": 3.614, "highest_filled_state_shares": {"O": 0.97, "Si": 0.01, "Hf": 0.01, "Ta": 0.01}, "lowest_empty_state_shares": {"O": 0.45, "Si": 0.0, "Hf": 0.54, "Ta": 0.01}, "threshold_shift_V": 0.366, "largest_force_left_eV_per_angstrom": 0.059, "dopants": {"Ta": {"effective_coordination_number": 4.99, "oxygen_bond_angstrom": 1.931, "share_of_its_oxygens_on_Si": 0.26, "share_of_its_oxygens_on_Hf": 0.48}}, "Si_O_Si_bridges": 43, "oxygens_on_one_Si": 10, "O_O_bonds": 0}, "structure_from_the_learned_potentials": {"cell_angstrom": [10.5, 10.5, 31.0], "elements": "O O Si O Si Si Si O O O O Si O O O O O O O Si O Si O Si O Si Si O O Si O Si O O O O O Si O O Si O Si Si O O Si O O O O Si Si O O O Si O Si O O O O O O O O Si O Si Si O Hf O O Hf O Hf O O Hf O Hf O O O O O Hf Hf O O Hf O O O O Hf O O Hf O O O O O O O Hf Hf O O O O Hf O Hf O Hf Hf O O Hf Hf Hf O O Hf O O Hf O Hf O O O O Hf O Hf O O O O Ta O O O O O O Ta Ta O O O O O O O Ta Ta O O Ta O O Ta Ta O O O", "tags": "0111000110110110100101010110110110111100010001011111101100011000100111012211111112222121122112112121121111221221212222211222112122222111221121211111111111111111111111111111", "positions_angstrom": [[1.367, 3.552, 9.446], [1.939, 6.8, 12.806], [6.8, 4.969, 9.997], [5.96, 4.61, 16.353], [2.68, 0.043, 7.651], [1.785, 3.06, 7.95], [7.221, 2.867, 6.335], [3.008, 8.982, 13.662], [8.849, 9.347, 11.4], [1.906, 1.447, 7.883], [6.304, 9.965, 11.877], [3.247, 7.77, 12.636], [5.672, 4.278, 9.038], [8.906, 9.81, 14.675], [4.479, 6.807, 13.025], [3.459, 10.0, 8.997], [1.438, 2.007, 11.681], [0.466, 3.497, 7.025], [2.461, 7.602, 8.977], [9.387, 4.438, 13.968], [6.526, 1.433, 5.934], [0.562, 6.158, 12.278], [8.234, 2.994, 7.687], [7.59, 10.236, 10.911], [9.153, 5.465, 6.957], [5.519, 5.639, 12.673], [4.498, 2.828, 13.696], [6.089, 9.77, 7.168], [7.889, 1.305, 11.018], [5.93, 0.413, 13.151], [8.081, 5.749, 9.276], [10.382, 8.912, 11.179], [9.766, 2.957, 10.59], [5.876, 3.805, 6.548], [7.371, 0.551, 16.608], [9.867, 5.869, 13.352], [6.091, 5.895, 11.159], [0.792, 3.292, 10.902], [10.291, 7.312, 8.27], [7.688, 7.738, 7.746], [4.943, 3.433, 7.859], [5.419, 9.291, 17.359], [8.811, 6.591, 8.078], [9.366, 3.856, 6.805], [3.839, 0.305, 6.504], [3.601, 8.33, 11.138], [5.399, 0.698, 6.9], [0.856, 9.781, 12.136], [8.674, 3.462, 12.905], [3.013, 2.618, 20.255], [0.944, 4.707, 11.669], [7.025, 5.402, 15.37], [8.42, 2.774, 11.424], [5.242, 8.067, 8.958], [7.306, 3.721, 10.825], [0.298, 3.829, 14.493], [3.756, 8.474, 9.529], [8.5, 3.417, 5.416], [6.584, 8.789, 8.335], [4.819, 1.546, 12.724], [10.449, 7.298, 11.307], [1.533, 9.385, 7.355], [3.312, 3.668, 7.648], [7.314, 9.8, 9.384], [5.461, 10.14, 14.469], [0.505, 9.265, 9.748], [5.182, 1.82, 8.09], [8.797, 0.839, 14.105], [3.764, 3.016, 17.823], [0.875, 0.822, 12.653], [1.046, 8.33, 8.534], [9.806, 1.164, 12.881], [8.587, 9.539, 24.05], [5.089, 0.475, 25.577], [9.046, 1.571, 21.235], [5.439, 0.765, 16.118], [3.631, 9.096, 19.481], [3.246, 4.884, 21.036], [8.625, 9.21, 22.022], [8.448, 8.882, 17.263], [2.916, 1.254, 21.85], [10.334, 5.407, 23.769], [1.582, 4.288, 24.054], [3.337, 0.151, 23.766], [3.335, 5.398, 23.759], [0.947, 4.461, 17.261], [10.337, 0.156, 23.758], [4.936, 1.509, 21.419], [10.26, 3.305, 21.414], [6.837, 6.874, 25.151], [1.585, 0.473, 25.578], [1.585, 2.186, 16.625], [6.817, 8.501, 21.318], [1.582, 2.915, 25.528], [3.436, 0.359, 16.268], [9.389, 1.574, 15.452], [5.082, 2.917, 25.532], [9.897, 7.552, 21.521], [3.334, 2.873, 23.572], [0.02, 6.008, 20.335], [7.089, 1.678, 21.667], [8.584, 5.727, 25.584], [2.38, 4.774, 19.17], [0.99, 1.566, 21.538], [2.518, 6.664, 21.249], [7.165, 8.283, 19.287], [10.335, 8.13, 23.571], [6.836, 8.128, 23.568], [6.7, 5.233, 20.853], [10.336, 6.877, 25.156], [5.086, 5.725, 25.573], [8.501, 4.203, 21.936], [10.337, 2.88, 23.57], [9.15, 0.46, 18.507], [3.337, 6.872, 25.147], [3.336, 8.124, 23.563], [10.337, 1.623, 25.152], [6.838, 0.156, 23.76], [6.837, 1.621, 25.156], [4.976, 2.488, 19.579], [2.203, 9.803, 21.834], [8.587, 0.474, 25.578], [1.586, 9.538, 24.05], [3.336, 1.622, 25.156], [10.401, 0.351, 20.113], [5.033, 4.403, 21.956], [8.585, 8.169, 25.524], [3.554, 8.307, 21.294], [5.085, 8.166, 25.521], [8.588, 2.915, 25.526], [5.085, 4.284, 24.053], [6.837, 5.403, 23.762], [8.586, 4.29, 24.056], [5.241, 2.451, 15.086], [9.725, 6.532, 17.725], [10.482, 8.887, 20.244], [1.588, 8.167, 25.522], [5.087, 9.538, 24.05], [6.955, 0.039, 20.49], [7.094, 10.195, 18.462], [1.588, 5.726, 25.58], [0.159, 3.248, 19.466], [6.831, 2.876, 23.575], [1.577, 4.176, 21.974], [3.846, 8.32, 17.766], [2.955, 3.126, 14.165], [5.106, 9.398, 22.028], [4.945, 4.574, 19.429], [5.401, 6.95, 21.07], [0.674, 9.83, 16.265], [7.314, 1.198, 13.604], [1.744, 2.784, 18.505], [1.797, 3.68, 15.561], [8.052, 6.787, 21.397], [4.921, 4.146, 12.852], [8.432, 4.622, 15.261], [2.913, 8.271, 16.159], [7.373, 5.652, 18.999], [1.96, 7.335, 18.34], [1.649, 0.763, 14.049], [2.311, 9.877, 15.232], [7.972, 7.07, 17.904], [6.799, 3.061, 20.32], [4.639, 6.647, 17.915], [9.38, 10.416, 16.483], [5.611, 1.173, 18.289], [3.16, 5.016, 16.098], [4.456, 4.812, 17.435], [0.855, 5.952, 18.613], [7.199, 6.757, 16.232], [1.406, 0.975, 18.937], [6.627, 5.745, 13.858]]}, "structure_after_r2SCAN": {"cell_angstrom": [10.5, 10.5, 31.0], "elements": "O O Si O Si Si Si O O O O Si O O O O O O O Si O Si O Si O Si Si O O Si O Si O O O O O Si O O Si O Si Si O O Si O O O O Si Si O O O Si O Si O O O O O O O O Si O Si Si O Hf O O Hf O Hf O O Hf O Hf O O O O O Hf Hf O O Hf O O O O Hf O O Hf O O O O O O O Hf Hf O O O O Hf O Hf O Hf Hf O O Hf Hf Hf O O Hf O O Hf O Hf O O O O Hf O Hf O O O O Ta O O O O O O Ta Ta O O O O O O O Ta Ta O O Ta O O Ta Ta O O O", "tags": "0111000110110110100101010110110110111100010001011111101100011000100111012211111112222121122112112121121111221221212222211222112122222111221121211111111111111111111111111111", "positions_angstrom": [[1.367, 3.552, 9.446], [2.037, 6.742, 12.824], [6.849, 4.908, 9.992], [6.183, 4.572, 16.404], [2.68, 0.043, 7.651], [1.785, 3.06, 7.95], [7.221, 2.867, 6.335], [3.22, 8.876, 13.687], [8.934, 9.301, 11.406], [1.906, 1.447, 7.883], [6.426, 9.861, 11.951], [3.364, 7.678, 12.631], [5.672, 4.278, 9.038], [9.212, 9.696, 14.725], [4.564, 6.676, 13.012], [3.459, 10.0, 8.997], [1.618, 1.957, 11.696], [0.466, 3.497, 7.025], [2.461, 7.602, 8.977], [9.56, 4.342, 13.976], [6.526, 1.433, 5.934], [0.662, 6.106, 12.289], [8.234, 2.994, 7.687], [7.657, 10.171, 10.924], [9.153, 5.465, 6.957], [5.685, 5.57, 12.745], [4.755, 2.734, 13.819], [6.089, 9.77, 7.168], [7.951, 1.237, 11.102], [6.136, 0.296, 13.25], [8.081, 5.749, 9.276], [10.471, 8.876, 11.202], [9.891, 2.796, 10.637], [5.876, 3.805, 6.548], [7.71, 0.425, 16.687], [9.995, 5.797, 13.388], [6.217, 5.794, 11.222], [0.9, 3.216, 10.926], [10.291, 7.312, 8.27], [7.688, 7.738, 7.746], [4.943, 3.433, 7.859], [5.798, 9.164, 17.448], [8.811, 6.591, 8.078], [9.366, 3.856, 6.805], [3.839, 0.305, 6.504], [3.657, 8.279, 11.138], [5.399, 0.698, 6.9], [0.997, 9.713, 12.139], [8.796, 3.402, 12.906], [3.452, 2.484, 20.342], [1.019, 4.639, 11.693], [7.24, 5.359, 15.416], [8.516, 2.71, 11.426], [5.242, 8.067, 8.958], [7.437, 3.645, 10.745], [0.479, 3.759, 14.542], [3.756, 8.474, 9.529], [8.5, 3.417, 5.416], [6.584, 8.789, 8.335], [5.038, 1.451, 12.846], [10.552, 7.258, 11.328], [1.533, 9.385, 7.355], [3.312, 3.668, 7.648], [7.314, 9.8, 9.384], [5.668, 10.038, 14.583], [0.505, 9.265, 9.748], [5.182, 1.82, 8.09], [9.05, 0.721, 14.16], [4.166, 2.855, 17.913], [1.093, 0.749, 12.68], [1.046, 8.33, 8.534], [10.031, 1.108, 12.943], [9.083, 9.364, 24.159], [5.585, 0.299, 25.686], [9.516, 1.422, 21.304], [5.758, 0.668, 16.229], [4.043, 8.95, 19.584], [3.712, 4.718, 21.097], [9.113, 9.062, 22.132], [8.809, 8.764, 17.317], [3.402, 1.098, 21.95], [10.831, 5.232, 23.878], [2.079, 4.112, 24.163], [3.833, -0.024, 23.875], [3.832, 5.223, 23.868], [1.245, 4.312, 17.375], [10.833, -0.019, 23.867], [5.401, 1.373, 21.488], [10.75, 3.132, 21.526], [7.333, 6.699, 25.26], [2.081, 0.298, 25.688], [1.909, 2.088, 16.668], [7.305, 8.375, 21.411], [2.079, 2.74, 25.637], [3.756, 0.271, 16.38], [9.665, 1.468, 15.498], [5.578, 2.741, 25.641], [10.382, 7.432, 21.609], [3.831, 2.697, 23.681], [0.493, 5.865, 20.444], [7.565, 1.574, 21.746], [9.08, 5.551, 25.694], [2.834, 4.66, 19.189], [1.474, 1.38, 21.608], [3.012, 6.504, 21.344], [7.598, 8.159, 19.374], [10.832, 7.954, 23.68], [7.332, 7.953, 23.676], [7.168, 5.108, 20.925], [10.833, 6.702, 25.265], [5.582, 5.55, 25.682], [8.977, 4.015, 22.046], [10.833, 2.705, 23.68], [9.572, 0.325, 18.558], [3.833, 6.696, 25.256], [3.832, 7.949, 23.672], [10.834, 1.448, 25.261], [7.334, -0.02, 23.869], [7.333, 1.446, 25.265], [5.411, 2.372, 19.662], [2.698, 9.628, 21.96], [9.084, 0.298, 25.687], [2.082, 9.363, 24.158], [3.833, 1.446, 25.265], [10.846, 0.229, 20.15], [5.501, 4.262, 22.051], [9.082, 7.993, 25.633], [4.049, 8.148, 21.383], [5.582, 7.991, 25.63], [9.084, 2.74, 25.635], [5.582, 4.108, 24.162], [7.333, 5.228, 23.871], [9.083, 4.115, 24.165], [5.523, 2.353, 15.197], [10.123, 6.426, 17.816], [10.933, 8.768, 20.32], [2.085, 7.992, 25.631], [5.584, 9.362, 24.159], [7.432, -0.092, 20.589], [7.494, 10.067, 18.548], [2.084, 5.55, 25.689], [0.627, 3.08, 19.588], [7.327, 2.701, 23.684], [2.067, 4.012, 22.08], [4.198, 8.237, 17.824], [3.204, 3.036, 14.262], [5.593, 9.252, 22.135], [5.349, 4.451, 19.519], [5.896, 6.821, 21.16], [1.005, 9.729, 16.268], [7.542, 1.038, 13.708], [2.177, 2.643, 18.552], [2.002, 3.6, 15.608], [8.545, 6.644, 21.471], [5.19, 4.046, 12.979], [8.591, 4.499, 15.262], [3.266, 8.205, 16.211], [7.778, 5.531, 19.071], [2.336, 7.217, 18.405], [1.923, 0.662, 14.054], [2.646, 9.81, 15.276], [8.361, 6.954, 17.969], [7.25, 2.934, 20.387], [4.966, 6.553, 17.995], [9.71, 10.32, 16.516], [6.003, 1.021, 18.402], [3.402, 4.881, 16.212], [4.712, 4.72, 17.537], [1.245, 5.827, 18.696], [7.54, 6.665, 16.317], [1.871, 0.834, 18.99], [6.768, 5.788, 13.947]]}, "run_times": ["melt and quench of 2 cells with the learned potential PET-MAD, 64 runs (172 atoms): 2,169 to 5,211 s each on 4 vCPUs (AMD EPYC, Intel Xeon).", "r²SCAN relaxation, 128 runs (172 atoms): 123 to 933 s each on 16 vCPUs (AMD EPYC, Intel Xeon).", "HSE06 single point, 4 runs (172 atoms): 501 to 856 s each on 16 vCPUs (AMD EPYC, Intel Xeon)."]}